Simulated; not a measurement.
{"formula": "CuNi2Mn3(PO4)6", "space_group": "P1", "property": "relaxed structure and formation energy", "method": {"name": "r²SCAN+U (U = 3 eV on Cu, 2.4 eV on Ni and 1.7 eV on Mn)", "program": "dft", "known_error": "On oxides, oxysalts and halides of mono- and divalent Cu in our tests, each left out of the fit of its elements' energies, it missed measured formation enthalpies by 0.02 eV per atom on average. Its competing phases and elements may have used any of our builds. Put on one zero, their energies agreed within 0.13 meV per atom in nine of ten, but about one magnetic run in fifty ended in another state."}, "notes": ["A learned potential took the relaxation's first steps, and DFT finished it. No distortion of lower symmetry was looked for, except any that an order of spins or orbitals brings, so the crystal may be unstable against one.", "The hull is built from a list of measured and predicted phases of these elements, in the same method. Most of those were relaxed by a learned potential and then loosely by DFT, which in a few left the potential's cell as it was.", "The energies of the metals with a U, and of O₂, F₂ and Cl₂, each have a shift that is fitted to measured formation enthalpies.", "A label such as Ni1 counts that element's sites, in the structure's order.", "The formation energy is relative to Cu's fitted energy, Ni's fitted energy, Mn's fitted energy, black P (measured enthalpies usually start from red P or else from white P, which lies higher) and O₂'s fitted energy.", "In our tests on ten oxides and oxychlorides of divalent Cu, the gap in r²SCAN with a U missed measured ones by 0.4 eV on average, and was from 1.0 too narrow to 0.4 too wide.", "r²SCAN+U can choose the wrong magnetic order, or give one to a crystal that really has none.", "Where Cu is beyond divalent, the gap and the moments can be false: r²SCAN with a U gave both to LaCuO₃, whose films are paramagnetic metals (Wang et al., arXiv:2504.07369, 2025).", "With a U, an order of the d orbitals can distort a crystal far more than it really does."], "caution": "Some of these results are doubtful; see the notes after them.", "structure": {"cell": {"a": 8.243, "b": 8.268, "c": 8.321, "alpha": 60.92, "beta": 60.72, "gamma": 61.29}, "sites": [["Cu", "1a", 0, 0, 0], ["Ni", "1a", 0.1379, 0.1327, 0.1466], ["Ni", "1a", 0.639, 0.6346, 0.6442], ["Mn", "1a", 0.282, 0.2769, 0.2857], ["Mn", "1a", 0.4949, 0.4947, 0.506], ["Mn", "1a", 0.7808, 0.7781, 0.7887], ["P", "1a", 0.1022, 0.6727, 0.4028], ["P", "1a", 0.1845, 0.5936, 0.9013], ["P", "1a", 0.3919, 0.0961, 0.6849], ["P", "1a", 0.5997, 0.8892, 0.1863], ["P", "1a", 0.6763, 0.3918, 0.1094], ["P", "1a", 0.8913, 0.1832, 0.6015], ["O", "1a", 0.0132, 0.6356, 0.8449], ["O", "1a", 0.0639, 0.1829, 0.4033], ["O", "1a", 0.1104, 0.8657, 0.2437], ["O", "1a", 0.1346, 0.5111, 0.3388], ["O", "1a", 0.1739, 0.746, 0.954], ["O", "1a", 0.1894, 0.3916, 0.0685], ["O", "1a", 0.2252, 0.0974, 0.8787], ["O", "1a", 0.2444, 0.6067, 0.5057], ["O", "1a", 0.3351, 0.1277, 0.5199], ["O", "1a", 0.3917, 0.5545, 0.7388], ["O", "1a", 0.3998, 0.0584, 0.1935], ["O", "1a", 0.4822, 0.2458, 0.6315], ["O", "1a", 0.5198, 0.3239, 0.1338], ["O", "1a", 0.5529, 0.8898, 0.7079], ["O", "1a", 0.5589, 0.7311, 0.3938], ["O", "1a", 0.5988, 0.4895, 0.2585], ["O", "1a", 0.6321, 0.8307, 0.0214], ["O", "1a", 0.7004, 0.5511, 0.9015], ["O", "1a", 0.7342, 0.3899, 0.5551], ["O", "1a", 0.7633, 0.9381, 0.1625], ["O", "1a", 0.8316, 0.0136, 0.6435], ["O", "1a", 0.8692, 0.2335, 0.1192], ["O", "1a", 0.8921, 0.6958, 0.5621], ["O", "1a", 0.9386, 0.1743, 0.7561]], "relaxed_in": "r²SCAN+U (U = 3 eV on Cu, 2.4 eV on Ni and 1.7 eV on Mn)", "before_relaxation": {"source": "a calculated one from the Materials Project", "space_group": "R3", "cell": {"a": 8.512, "c": 20.56}, "sites": [["Cu", "3a", 0, 0, 0], ["Ni", "3a", 0, 0, 0.141], ["Ni", "3a", 0, 0, 0.6428], ["Mn", "3a", 0, 0, 0.2845], ["Mn", "3a", 0, 0, 0.501], ["Mn", "3a", 0, 0, 0.7849], ["P", "9b", 0.0006, 0.2918, 0.8929], ["P", "9b", 0.0435, 0.6673, 0.0601], ["O", "9b", 0.0068, 0.1983, 0.8305], ["O", "9b", 0.0071, 0.8094, 0.331], ["O", "9b", 0.0185, 0.1798, 0.5645], ["O", "9b", 0.0225, 0.8363, 0.0684], ["O", "9b", 0.1357, 0.4606, 0.6228], ["O", "9b", 0.1438, 0.6691, 0.1222], ["O", "9b", 0.1712, 0.4852, 0.8855], ["O", "9b", 0.1734, 0.6914, 0.3867]]}}, "values": {"formation_energy_eV_per_atom": -2.049, "energy_above_hull_meV_per_atom": 57, "band_gap_eV": 0.49, "gap_is_direct": false, "least_direct_gap_eV": 0.99, "density_g_per_cm3": 3.71, "volume_Å3_per_atom": 11.38, "magnetic_order": "ferrimagnetic", "kind_of_order_is_decided_in_this_method": false, "net_moment_μB_per_formula_unit": 8.0, "dimensions_of_bonding": 3, "is_polar": true, "nearest_neighbours_Å": {"P–O": 1.48, "Mn–O": 1.81, "Cu–O": 1.9, "Ni–O": 2.04}, "neighbours": {"Cu": "6 O at 1.90 to 2.20 Å [CuO₆ octahedron, uneven bonds, angles 77 to 105°]", "Ni1": "6 O at 2.04 to 2.12 Å [NiO₆ octahedron, angles 71 to 106°]", "Ni2": "6 O at 2.09 to 2.15 Å", "Mn1 and Mn3": "6 O at 1.85 to 1.95 Å [MnO₆ octahedron, angles 79 to 99°]", "Mn2": "6 O at 1.81 to 1.93 Å [MnO₆ octahedron, angles 81 to 98°]", "P1, P2, P3, P4, P5 and P6": "4 O at 1.48 to 1.58 Å", "O1, O4, O8, O9, O12, O13, O16, O17 and O21": "1 P at 1.52 to 1.53 Å and 1 Mn at 1.81 to 1.87 Å (P–O–Mn 148 to 157°)", "O2, O6, O10, O11, O14, O15, O18, O19 and O23": "1 P at 1.56 to 1.58 Å, 1 Mn at 1.90 to 1.95 Å and 1 Ni at 2.09 to 2.15 Å", "O3, O7 and O22": "1 P at 1.51 to 1.52 Å, 1 Ni at 2.04 to 2.11 Å and 1 Cu at 1.98 to 2.20 Å", "O5, O20 and O24": "1 P at 1.48 to 1.49 Å and 1 Cu at 1.90 to 1.99 Å (P–O–Cu 143 to 149°)"}, "shortest_distances_of_other_pairs_Å": {"Cu–Ni": 2.8, "Ni–Mn": 2.83}, "lowest_mixture_of_other_formulas": [{"formula": "MnPO4", "space_group": "P2_1/c", "share_of_atoms": 0.5, "formation_energy_eV_per_atom": -2.34, "structure_is_by_analogy": true}, {"formula": "CuNiP2O7", "space_group": "P-1", "share_of_atoms": 0.306, "formation_energy_eV_per_atom": -2.016, "structure_is_by_analogy": true}, {"formula": "Ni2P2O7", "space_group": "P2_1/c", "share_of_atoms": 0.153, "formation_energy_eV_per_atom": -2.1, "structure_is_from": "the Materials Project"}, {"formula": "O2", "share_of_atoms": 0.042}], "energy_above_that_mixture_meV_per_atom": 57}, "notes_on_the_results": {"notes": ["The crystal's relaxation began in space group R3 with 36 atoms in the primitive cell, and didn't keep that symmetry.", "Through its 6 O, Cu shares a face with 1 Ni, and corners with 6 P. Through its 6 O, Ni1 shares faces with 1 Cu and 1 Mn, and corners with 6 P. Through its 6 O, Ni2 shares faces with 2 Mn, and corners with 6 P. Through its 6 O, each Mn shares a face with 1 Ni, and corners with 6 P. Through its 4 O, each P shares corners with 1 Cu, 2 Ni and 3 Mn.", "No other structure of this formula was found to lie lower.", "The magnetic order is undecided, since the lowest states are too close to rank with confidence.", "The gap depends on the order: in r²SCAN+U and on the same k-points, another state, with opposed spins and no net moment, has a gap that is 0.26 eV wider.", "Occupations of the d shells' natural orbitals, out of 1 for each spin, with U = 3 eV on Cu and 1.7 eV on Mn and 2.4 eV on Ni: Cu, majority 1.00 × 2, 0.99 × 3 and minority 1.00 × 2, 0.99 × 2, 0.22; Ni1, majority 1.00 × 3, 0.99 × 2 and minority 1.00 × 2, 0.99, 0.11, 0.10; Ni2, majority 1.00 × 4, 0.99 and minority 1.00 × 2, 0.99, 0.11, 0.10; Mn1, majority 0.99 × 3, 0.46 × 2 and minority 0.30, 0.29, 0.15, 0.14, 0.11. Other sites are left out.", "The electrons with a U may settle in several states, and this is the lowest that a search found in this cell. The orbitals with a U have less symmetry than the starting structure, and the atoms were free to follow.", "The band gap runs from the top of the valence bands at the zone-boundary point k = (0.5, 0.5, 0.5) in the minority spin to the bottom of the conduction bands at the zone-boundary point k = (0.5, 0.5, 0) in the other. The least direct gap within one spin lies at the zone-boundary point k = (0, 0.5, 0.5). Here k is in the reciprocal axes of the conventional cell."]}, "run_times": {"relaxation_and_ground_state": ["The learned potential PET-OMat, first guess at the structure, which DFT may not use (36 atoms): 16 s on 4 vCPUs (AMD EPYC).", "r²SCAN+U single point (36 atoms, 3×3×3 k-mesh, spin-polarised): 42 s on 16 vCPUs (AMD EPYC).", "r²SCAN+U search for the lowest filling of the orbitals, 3 runs (36 atoms, spin-polarised, light settings): from 68 s (8 k-points) to 20 min (9 k-points) on 4 vCPUs (AMD EPYC), summing to 29 min.", "r²SCAN+U single point, 109 runs: from 20 s (36 atoms, 3×3×3 k-mesh, spin-polarised, light settings) to 3.6 min (72 atoms, 60 k-points, spin-polarised) on 16 vCPUs (AMD EPYC), summing to 95 min.", "r²SCAN+U relaxation, 7 runs (36 atoms, spin-polarised): from 1.9 min (48 k-points, 5 steps) to 6.1 min (98 k-points, 11 steps) on 16 vCPUs (AMD EPYC), summing to 25 min.", "r²SCAN+U single point with band energies, 2 runs (36 atoms, 120 k-points, spin-polarised): 2.9 min (bands at 88 k-points) and 4.0 min (bands at 230 k-points) on 16 vCPUs (AMD EPYC).", "Together these used 36 vCPU-hours."]}}